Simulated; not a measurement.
{"formula": "Sr2FeIr", "space_group": "R3m", "property": "magnetic moments under pressure", "method": {"name": "r²SCAN+rVV10, from cells of slightly less and more volume with the shape and atoms relaxed, at 0 K", "program": "dft", "known_error": "In our tests of r²SCAN on three strongly magnetic metals, the net moment's fall with pressure was within 12% of the measured one in two of them, but three times too small in YFe₂, and in 29 crystals whose d ln m/d ln V was 1 or more, another meta-GGA found no magnetic order in half, and typically differed by a factor of two in the rest."}, "notes": ["Its molecules, chains or layers are only weakly bound to one another, so the modulus, and any slope per GPa, is rough.", "The values leave out spin–orbit coupling.", "The remaining notes are on the crystal's structure and ground state.", "r²SCAN puts the magnetic metals Cr, Fe and Co too low in energy beside many of their compounds, so one that has been made can seem unstable, most of all where that element is among its competing phases.", "r²SCAN+rVV10 can give a metal moments that are too large, or that the real one lacks, and can choose the wrong order."], "caution": "The crystal's structure or ground state is in some doubt; see the notes after the results.", "values": {"log_moment_slope_with_log_volume": 0.14, "hydrostatic_bulk_modulus_GPa": 26.1}, "structure": {"cell": {"a": 4.193, "c": 24.615}, "sites": [["Sr", "3a", 0, 0, 0], ["Sr", "3a", 0, 0, 0.1714], ["Fe", "3a", 0, 0, 0.4186], ["Ir", "3a", 0, 0, 0.7528]], "relaxed_in": "r²SCAN+rVV10", "starting_structure": "a calculated one from the Alexandria database"}, "ground_state": {"method": "r²SCAN+rVV10", "program": "dft", "energy_above_hull_meV_per_atom": 67, "magnetic_order": "antiferromagnetic"}, "notes_on_the_results": {"notes": ["With 2% less and more volume (steps of 0.02 in ln V), and the shape and atoms relaxed, in the same magnetic order, the pressure changes by +0.56 and −0.49 GPa, which is a bulk modulus of 26.1 GPa. Each 1% of volume changes a by 0.16% and c by 0.68%.", "The integral of the spin density's size, which is 1.02 μB per atom, changes by −0.27% when squeezed and by +0.27% when stretched, so d ln m/d ln V is 0.14.", "The remaining notes are on the crystal's structure and ground state.", "A non-collinear magnetic order, of which none was calculated, is likely to be lower.", "In its magnetic order, a distortion strains the crystal by up to 2.9% and shifts atoms by up to 0.10 Å, which is averaged out in the structure that is given."]}, "run_times": {"this_property": ["r²SCAN+rVV10 relaxation in a fixed cell, 9 runs (16 atoms, 192 k-points, spin-polarised): from 1.7 min to 8.0 min (both of those: 5 steps) on 16 vCPUs, summing to 42 min."]}}